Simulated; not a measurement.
{"formula": "Cu2PdSiTe4", "space_group": "I-42m", "property": "relaxed structure and formation energy", "method": {"name": "r²SCAN+rVV10", "program": "dft"}, "notes": ["A learned potential took the relaxation's first steps, and DFT finished it. No distortion of lower symmetry was looked for, except any that an order of spins or orbitals brings, so the crystal may be unstable against one.", "The values with spin–orbit coupling rest on a further run, with no atom moved. All the others leave it out.", "The hull is built from a list of measured and predicted phases of these elements, in the same method. Most of those were relaxed by a learned potential and then loosely by DFT, which in a few left the potential's cell as it was.", "In our tests the cohesive energies of 22 transition metals missed by 0.4 eV per atom on average, and a compound carries its elements' errors in proportion.", "The states at the Fermi level are averaged over about 0.1 eV.", "Our list of phases has no other structure of this formula, so none was compared."], "values": {"formation_energy_eV_per_atom": -0.1, "energy_above_hull_meV_per_atom": 111, "cohesive_energy_eV_per_atom": 3.54, "band_gap_eV": 0.0, "states_at_fermi_level_per_eV_per_atom": 0.53, "unenhanced_sommerfeld_coefficient_mJ_per_K2_per_mol_of_atoms": 1.25, "density_g_per_cm3": 6.22, "volume_Å3_per_atom": 25.74, "magnetic_order": "none", "formation_energy_with_spin_orbit_eV_per_atom": -0.093, "band_gap_with_spin_orbit_eV": 0.0, "states_at_fermi_level_with_spin_orbit_per_eV_per_atom": 0.5, "dimensions_of_bonding": 3, "is_polar": false, "nearest_neighbours_Å": {"Cu–Te": 2.54, "Si–Te": 2.54, "Pd–Te": 2.62}, "neighbours": {"Cu": "4 Te at 2.54 Å [CuTe₄ tetrahedron, angles 107 to 114°]", "Pd": "4 Te at 2.62 Å [PdTe₄ tetrahedron]", "Si": "4 Te at 2.54 Å [SiTe₄ tetrahedron]", "Te": "2 Cu at 2.54 Å, 1 Si at 2.54 Å and 1 Pd at 2.62 Å"}, "lowest_mixture_of_other_formulas": [{"formula": "Cu3SiTe4", "space_group": "I-42m", "share_of_atoms": 0.667, "formation_energy_eV_per_atom": -0.115, "structure_is_from": "Alexandria"}, {"formula": "PdTe2", "space_group": "P-3m1", "share_of_atoms": 0.216, "formation_energy_eV_per_atom": -0.349, "structure_is_from": "the Materials Project"}, {"formula": "Pd2Si", "space_group": "P-62m", "share_of_atoms": 0.08, "formation_energy_eV_per_atom": -0.694, "structure_is_from": "the Materials Project"}, {"formula": "Si2Te3", "space_group": "P1", "share_of_atoms": 0.038, "formation_energy_eV_per_atom": -0.097, "structure_is_from": "our own calculations"}], "energy_above_that_mixture_meV_per_atom": 111}, "structure": {"cell": {"a": 6.024, "c": 11.351}, "sites": [["Cu", "4d", 0, 0.5, 0.25], ["Pd", "2a", 0, 0, 0], ["Si", "2b", 0, 0, 0.5], ["Te", "8i", 0.2446, 0.2446, 0.3715]], "relaxed_in": "r²SCAN+rVV10", "before_relaxation": {"source": "a calculated one from the Alexandria database", "space_group": "I-42m", "cell": {"a": 6.073, "c": 11.629}, "sites": [["Cu", "4d", 0, 0.5, 0.25], ["Pd", "2a", 0, 0, 0], ["Si", "2b", 0, 0, 0.5], ["Te", "8i", 0.2457, 0.2457, 0.3717]]}}, "notes_on_the_results": {"notes": ["Through its 4 Te, Cu shares corners with 4 Cu (Cu–Te–Cu 114°), 4 Pd and 4 Si. Through its 4 Te, Pd shares corners with 8 Cu and 4 Si. Through its 4 Te, Si shares corners with 8 Cu and 4 Pd.", "The formation energy is relative to fcc Cu, fcc Pd (ferromagnetic in r²SCAN+rVV10, unlike the real metal; the moments lower that metal by about 10 meV per Pd atom), diamond Si and trigonal Te.", "No lower state came from starting with parallel or opposed spins. The first, coarse run had moments, which died in the relaxation."], "on_the_method": {"known_error": "On compounds with a large volume per atom in our tests, it missed measured formation enthalpies by 0.06 eV per atom and volumes by 1.7% on average. Its competing phases and elements may have used any of our builds. Put on one zero, their energies agreed within 0.13 meV per atom in nine of ten, but about one magnetic run in fifty ended in another state."}}, "run_times": {"relaxation_and_ground_state": ["The learned potential PET-MAD, first guess at the structure, which DFT may not use (8 atoms): 13 s on 4 vCPUs (AMD EPYC).", "r²SCAN+rVV10 single point, 7 runs (8 atoms): from 12 s (147 k-points, light settings) to 27 s (147 k-points, spin-polarised, light settings) on 4 vCPUs, summing to 2.3 min.", "r²SCAN+rVV10 single point, 2 runs (16 atoms, 72 k-points, spin-polarised, light settings): 29 to 36 s each on 16 vCPUs (Intel Xeon).", "r²SCAN+rVV10 relaxation, 2 runs (8 atoms, 200 k-points, spin-polarised, 6 steps): 17 to 42 s each on 16 vCPUs (Intel Xeon).", "r²SCAN+rVV10 single point with band energies (8 atoms, 245 k-points, bands at 112 k-points): 10 s on 16 vCPUs (AMD EPYC).", "r²SCAN+rVV10 single point with density of states (8 atoms, 5×5×5 k-mesh, 10×10×10 k-mesh for the density of states): 17 s on 16 vCPUs (Intel Xeon).", "r²SCAN+rVV10+SOC single point with density of states (8 atoms, 5×5×5 k-mesh, 10×10×10 k-mesh for the density of states): 20 s on 16 vCPUs (AMD EPYC).", "Together these used 56 vCPU-minutes."]}}